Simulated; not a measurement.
{"series": "Crystals in P6/mmm with 1 La and 2+3 X in the primitive cell: Hall coefficients", "what_changes": "the element X, and at times its site or the structure's type", "about": "These values are gathered from the members' own records, and the series may have further members that aren't given here. A pair of members is compared in the methods that have both. The methods disagree on it if two put it in opposite orders, each by more than any stated margin, and it's otherwise too close to tell if one is within that margin. Signs are counted likewise. A percentage is null where the mean size is within the margin. Agreement between methods doesn't show that they're right.", "quantities": [{"quantity": "the mean weak-field Hall coefficient at 295 K, for equal mean free paths, in 1e-10 m³/C", "methods_and_checks": ["Plane-wave PAW DFT, on perfect crystals at zero pressure, some of which may really be disordered, or stable only at another pressure or temperature. The main method is r²SCAN. Every method takes the main one's 0 K lattice. The transport is semiclassical, and the scattering isn't calculated: all states are assumed to have equal paths. The mean is a third of the Hall tensor's trace, and is negative for electrons. Our Hall coefficients missed their lab check, which was fixed beforehand for equal paths. In 15 nonmagnetic compounds at room temperature, two of them silicides and none an aluminide, the main method's differed from the measured ones by a median 59%, with one sign wrong, and 5 of 14 elements' signs were wrong too. For equal times the compounds' differed by 57%, with no sign wrong. With the phonons' own scattering they differed by 39%, with no sign wrong, in the 14 that gave a value. Most of the measurements are of films or were read off figures, and three doubtful ones were left out. Other studies of three of our worst misses, which we looked for only afterwards, differ from those used by up to tenfold and lie nearer to ours, so these figures may overstate our errors up to twofold."], "members": [{"member": "LaCu5 (P6/mmm)", "note": "In HSE06 the program warned of a possible lower state, with a gap or unpaired spins, though true metals can get that warning too. None was searched for. For a field along at least one axis, the Hall coefficient's sign depends on the scattering. In r²SCAN its ρλ differs 2.1-fold between directions, so a polycrystal's Hall coefficient can lie far from this mean.", "r²SCAN": -2.86, "PBEsol": -2.98, "LAK": -3.02, "HSE06": -2.87, "r²SCAN with spin–orbit coupling": -3.04}, {"member": "LaZn5 (P6/mmm)", "r²SCAN": 2.6, "PBEsol": 1.91, "LAK": 3.34, "HSE06": 3.12, "r²SCAN with spin–orbit coupling": 3.06}, {"member": "LaPd5 (P6/mmm)", "note": "In HSE06 the program warned of a possible lower state, with a gap or unpaired spins, though true metals can get that warning too. None was searched for.", "r²SCAN": 2.68, "PBEsol": 1.95, "LAK": 2.03, "HSE06": 1.52, "r²SCAN with spin–orbit coupling": 2.6}, {"member": "LaIr5 (P6/mmm)", "note": "In HSE06 the program warned of a possible lower state, with a gap or unpaired spins, though true metals can get that warning too. None was searched for.", "r²SCAN": 1.46, "PBEsol": 1.47, "LAK": 1.52, "HSE06": 0.929, "r²SCAN with spin–orbit coupling": 2.0}, {"member": "LaPt5 (P6/mmm)", "note": "In HSE06 the program warned of a possible lower state, with a gap or unpaired spins, though true metals can get that warning too. None was searched for. In r²SCAN its bands' parts of the mean Hall coefficient for equal paths nearly cancel, so unequal scattering could change even its sign. In r²SCAN its ρλ differs 2.1-fold between directions, so a polycrystal's Hall coefficient can lie far from this mean.", "r²SCAN": 1.04, "PBEsol": 0.933, "LAK": 0.982, "HSE06": 0.648, "r²SCAN with spin–orbit coupling": 2.94}], "agreement": {"margin": 0.05, "all methods": {"on_each_member's_sign": {"agree": 5, "disagree": 0}, "on_each_pair's_order": {"agree": 7, "disagree": 3}}, "PBEsol against r²SCAN": {"on_each_member's_sign": {"agree": 5, "disagree": 0}, "on_each_pair's_order": {"agree": 9, "disagree": 0, "too_close_to_tell": 1}, "mean_difference": -0.327, "mean_absolute_difference_as_percent_of_the_mean_size": 15.6, "mean_absolute_difference_in_changes_between_members_as_percent_of_their_mean_size": 16.3}, "LAK against r²SCAN": {"on_each_member's_sign": {"agree": 5, "disagree": 0}, "on_each_pair's_order": {"agree": 9, "disagree": 1}, "mean_difference": -0.0136, "mean_absolute_difference_as_percent_of_the_mean_size": 15.7, "mean_absolute_difference_in_changes_between_members_as_percent_of_their_mean_size": 23.7}, "HSE06 against r²SCAN": {"on_each_member's_sign": {"agree": 5, "disagree": 0}, "on_each_pair's_order": {"agree": 9, "disagree": 1}, "mean_difference": -0.315, "mean_absolute_difference_as_percent_of_the_mean_size": 24.6, "mean_absolute_difference_in_changes_between_members_as_percent_of_their_mean_size": 30.7}, "r²SCAN with spin–orbit coupling against r²SCAN": {"on_each_member's_sign": {"agree": 5, "disagree": 0}, "on_each_pair's_order": {"agree": 7, "disagree": 3}, "mean_difference": 0.528, "mean_absolute_difference_as_percent_of_the_mean_size": 29.7, "mean_absolute_difference_in_changes_between_members_as_percent_of_their_mean_size": 37.8}}}, {"quantity": "the mean weak-field Hall coefficient at 295 K, for equal relaxation times, in 1e-10 m³/C", "methods_and_checks": ["Plane-wave PAW DFT, on perfect crystals at zero pressure, some of which may really be disordered, or stable only at another pressure or temperature. The main method is r²SCAN. Every method takes the main one's 0 K lattice. The transport is semiclassical, and the scattering isn't calculated: all states are assumed to have equal times. The mean is a third of the Hall tensor's trace, and is negative for electrons. Our Hall coefficients missed their lab check, which was fixed beforehand for equal paths. In 15 nonmagnetic compounds at room temperature, two of them silicides and none an aluminide, the main method's differed from the measured ones by a median 59%, with one sign wrong, and 5 of 14 elements' signs were wrong too. For equal times the compounds' differed by 57%, with no sign wrong. With the phonons' own scattering they differed by 39%, with no sign wrong, in the 14 that gave a value. Most of the measurements are of films or were read off figures, and three doubtful ones were left out. Other studies of three of our worst misses, which we looked for only afterwards, differ from those used by up to tenfold and lie nearer to ours, so these figures may overstate our errors up to twofold."], "members": [{"member": "LaCu5 (P6/mmm)", "note": "In HSE06 the program warned of a possible lower state, with a gap or unpaired spins, though true metals can get that warning too. None was searched for. For a field along at least one axis, the Hall coefficient's sign depends on the scattering. In r²SCAN its ρλ differs 2.1-fold between directions, so a polycrystal's Hall coefficient can lie far from this mean.", "r²SCAN": -2.98, "PBEsol": -2.86, "LAK": -3.03, "HSE06": -3.97, "r²SCAN with spin–orbit coupling": -3.14}, {"member": "LaZn5 (P6/mmm)", "r²SCAN": 5.41, "PBEsol": 4.66, "LAK": 6.15, "HSE06": 6.3, "r²SCAN with spin–orbit coupling": 5.58}, {"member": "LaPd5 (P6/mmm)", "note": "In HSE06 the program warned of a possible lower state, with a gap or unpaired spins, though true metals can get that warning too. None was searched for.", "r²SCAN": 1.38, "PBEsol": 1.13, "LAK": 0.368, "HSE06": -0.369, "r²SCAN with spin–orbit coupling": 1.33}, {"member": "LaIr5 (P6/mmm)", "note": "In HSE06 the program warned of a possible lower state, with a gap or unpaired spins, though true metals can get that warning too. None was searched for.", "r²SCAN": 2.4, "PBEsol": 2.75, "LAK": 2.48, "HSE06": 1.93, "r²SCAN with spin–orbit coupling": 4.89}, {"member": "LaPt5 (P6/mmm)", "note": "In HSE06 the program warned of a possible lower state, with a gap or unpaired spins, though true metals can get that warning too. None was searched for. In r²SCAN its bands' parts of the mean Hall coefficient for equal paths nearly cancel, so unequal scattering could change even its sign. In r²SCAN its ρλ differs 2.1-fold between directions, so a polycrystal's Hall coefficient can lie far from this mean.", "r²SCAN": 1.36, "PBEsol": 1.36, "LAK": 1.32, "HSE06": 1.2, "r²SCAN with spin–orbit coupling": 2.35}], "agreement": {"margin": 0.05, "all methods": {"on_each_member's_sign": {"agree": 4, "disagree": 1}, "on_each_pair's_order": {"agree": 9, "disagree": 0, "too_close_to_tell": 1}}, "PBEsol against r²SCAN": {"on_each_member's_sign": {"agree": 5, "disagree": 0}, "on_each_pair's_order": {"agree": 9, "disagree": 0, "too_close_to_tell": 1}, "mean_difference": -0.106, "mean_absolute_difference_as_percent_of_the_mean_size": 10.9, "mean_absolute_difference_in_changes_between_members_as_percent_of_their_mean_size": 14.4}, "LAK against r²SCAN": {"on_each_member's_sign": {"agree": 5, "disagree": 0}, "on_each_pair's_order": {"agree": 9, "disagree": 0, "too_close_to_tell": 1}, "mean_difference": -0.0564, "mean_absolute_difference_as_percent_of_the_mean_size": 14.2, "mean_absolute_difference_in_changes_between_members_as_percent_of_their_mean_size": 20.4}, "HSE06 against r²SCAN": {"on_each_member's_sign": {"agree": 4, "disagree": 1}, "on_each_pair's_order": {"agree": 9, "disagree": 0, "too_close_to_tell": 1}, "mean_difference": -0.496, "mean_absolute_difference_as_percent_of_the_mean_size": 31.5, "mean_absolute_difference_in_changes_between_members_as_percent_of_their_mean_size": 34.3}, "r²SCAN with spin–orbit coupling against r²SCAN": {"on_each_member's_sign": {"agree": 5, "disagree": 0}, "on_each_pair's_order": {"agree": 9, "disagree": 0, "too_close_to_tell": 1}, "mean_difference": 0.688, "mean_absolute_difference_as_percent_of_the_mean_size": 28.5, "mean_absolute_difference_in_changes_between_members_as_percent_of_their_mean_size": 35.6}}}, {"quantity": "the transverse magnetoresistance at 295 K, in 10 T and for a path of 10 nm, in %", "methods_and_checks": ["Plane-wave PAW DFT, on perfect crystals at zero pressure, some of which may really be disordered, or stable only at another pressure or temperature. The main method is r²SCAN. Every method takes the main one's 0 K lattice. The transport is semiclassical, and the scattering isn't calculated: all states are assumed to have equal paths. It's a mean over three axes at right angles, and has no lab check."], "members": [{"member": "LaCu5 (P6/mmm)", "note": "In HSE06 the program warned of a possible lower state, with a gap or unpaired spins, though true metals can get that warning too. None was searched for.", "r²SCAN": 2.4, "PBEsol": 2.3, "LAK": 2.4, "HSE06": 2.2, "r²SCAN with spin–orbit coupling": 2.1}, {"member": "LaZn5 (P6/mmm)", "r²SCAN": 1.9, "PBEsol": 1.9, "LAK": 1.7, "HSE06": 1.8, "r²SCAN with spin–orbit coupling": 1.7}, {"member": "LaPd5 (P6/mmm)", "note": "In HSE06 the program warned of a possible lower state, with a gap or unpaired spins, though true metals can get that warning too. None was searched for.", "r²SCAN": 3.0, "PBEsol": 3.9, "LAK": 2.5, "HSE06": 2.5, "r²SCAN with spin–orbit coupling": 2.7}, {"member": "LaIr5 (P6/mmm)", "note": "In HSE06 the program warned of a possible lower state, with a gap or unpaired spins, though true metals can get that warning too. None was searched for.", "r²SCAN": 3.2, "PBEsol": 3.3, "LAK": 3.1, "HSE06": 3.0, "r²SCAN with spin–orbit coupling": 2.1}, {"member": "LaPt5 (P6/mmm)", "note": "In HSE06 the program warned of a possible lower state, with a gap or unpaired spins, though true metals can get that warning too. None was searched for.", "r²SCAN": 3.5, "PBEsol": 3.4, "LAK": 3.5, "HSE06": 3.5, "r²SCAN with spin–orbit coupling": 2.6}], "agreement": {"margin": 0.01, "all methods": {"on_each_member's_sign": {"agree": 5, "disagree": 0}, "on_each_pair's_order": {"agree": 7, "disagree": 2, "too_close_to_tell": 1}}, "PBEsol against r²SCAN": {"on_each_member's_sign": {"agree": 5, "disagree": 0}, "on_each_pair's_order": {"agree": 8, "disagree": 2}, "mean_difference": 0.16, "mean_absolute_difference_as_percent_of_the_mean_size": 8.6, "mean_absolute_difference_in_changes_between_members_as_percent_of_their_mean_size": 55.0}, "LAK against r²SCAN": {"on_each_member's_sign": {"agree": 5, "disagree": 0}, "on_each_pair's_order": {"agree": 10, "disagree": 0}, "mean_difference": -0.16, "mean_absolute_difference_as_percent_of_the_mean_size": 5.7, "mean_absolute_difference_in_changes_between_members_as_percent_of_their_mean_size": 30.0}, "HSE06 against r²SCAN": {"on_each_member's_sign": {"agree": 5, "disagree": 0}, "on_each_pair's_order": {"agree": 10, "disagree": 0}, "mean_difference": -0.2, "mean_absolute_difference_as_percent_of_the_mean_size": 7.1, "mean_absolute_difference_in_changes_between_members_as_percent_of_their_mean_size": 27.5}, "r²SCAN with spin–orbit coupling against r²SCAN": {"on_each_member's_sign": {"agree": 5, "disagree": 0}, "on_each_pair's_order": {"agree": 7, "disagree": 2, "too_close_to_tell": 1}, "mean_difference": -0.56, "mean_absolute_difference_as_percent_of_the_mean_size": 20.0, "mean_absolute_difference_in_changes_between_members_as_percent_of_their_mean_size": 60.0}}}]}